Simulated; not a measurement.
{"formula": "SrSbAs", "space_group": "Cmm2", "property": "Mössbauer parameters", "of": {"nucleus": "121Sb"}, "method": {"name": "r²SCAN+rVV10", "program": "dft", "known_error": "In our tests its isomer shifts missed 16 measured ones by 0.5 mm/s on average, and its quadrupole couplings missed 83 measured ones of various elements, three of them Sb's, by 10% in the median."}, "notes": ["The parameters are for atoms at rest. Velocities are for the γ ray of 37.13 keV. The coupling is eQVzz, for the ground level's tabulated quadrupole moment Q of −543 mb (Stone, IAEA, INDC(NDS)-0833, 2021). A site's number counts its element's sites in the structure's order.", "The isomer shift is against InSb, from the density at the nucleus by a straight line that is fitted to the measured shifts of 16 sites. In our tests that line put InSb itself at +0.47 mm/s, and not at zero. How well it ranks similar crystals hasn't been tested.", "Spin–orbit coupling is left out, which can move the gradients at and beside Sb. In our tests it moved some heavy elements' by next to nothing, and Bi's in Bi₂Se₃ by over half."], "caution": "The crystal's structure or ground state is in some doubt; see the notes after the results.", "structure": {"cell": {"a": 4.29, "b": 18.147, "c": 4.433}, "sites": [["Sr", "4e", 0, 0.1504, 0], ["Sb", "2a", 0, 0, 0.4959], ["Sb", "2b", 0, 0.5, 0.0546], ["As", "4e", 0, 0.2871, 0.4996]], "relaxed_in": "r²SCAN+rVV10", "starting_structure": "a calculated one from the Alexandria database"}, "values": {"sites": {"Sb1": {"isomer_shift_mm_per_s": -1.32, "quadrupole_coupling_mm_per_s": 16.43, "Vzz_1e21_V_per_m2": -37.5, "asymmetry": 0.22, "Vzz_axis": "along b"}, "Sb2": {"isomer_shift_mm_per_s": -1.22, "quadrupole_coupling_mm_per_s": 17.47, "Vzz_1e21_V_per_m2": -39.8, "asymmetry": 0.03, "Vzz_axis": "along b"}}, "mean_isomer_shift_mm_per_s": -1.27}, "ground_state": {"method": "r²SCAN+rVV10", "program": "dft", "energy_above_hull_meV_per_atom": 6, "magnetic_order": "none"}, "notes_on_the_results": {"notes": ["By Löwdin's projections, Sb1's valence shell holds 1.64 s and 3.40 p electrons, of which the p orbital along the axis of Vzz holds 1.42 electrons, and the two across it 0.99 each on average; Sb2's valence shell holds 1.63 s and 3.41 p electrons, of which the p orbital along the axis of Vzz holds 1.43 electrons, and the two across it 0.99 each on average. These counts move charge from anions to cations, so they compare only between sites with like neighbours, and to about 0.03 electron. In our tests such counts followed large changes of a gradient, but not always those of about 10%. In a few test crystals an s electron was worth about −19 mm/s of shift, and a p electron +1.", "The remaining notes are on the crystal's structure and ground state.", "The crystal lies 6 meV per atom above another structure of this formula, one from Alexandria in space group P2_1/m."]}, "run_times": {"this_property": ["r²SCAN+rVV10 single point with electric field gradients, 2 runs (6 atoms): 14 s (1,050 k-points) and 19 s (2,520 k-points) on 16 vCPUs.", "r²SCAN+rVV10 single point (6 atoms, 540 k-points): 49 s on 4 vCPUs (Intel Xeon).", "Together these used 12 vCPU-minutes."]}}